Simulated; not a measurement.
{"formula": "Ag6ZnAl2", "space_group": "C2/c", "property": "orbital make-up of the electronic states", "method": {"name": "r²SCAN, with Löwdin's projections of the states", "program": "our DFT code", "known_error": "In our tests on 61 crystals, our DFT code and VASP agreed within 0.05 eV on a centre and 1 point on a share nine times in ten, but another choice of orbitals often changes a share by 10 to 60% of itself, and typically moves a centre by 0.1 eV, or by 0.3 for an early metal's d and 0.7 for a metal's p."}, "notes": ["Our DFT code projects the states on free atoms' orbitals, made orthogonal by Löwdin's method, and our own script averages over energy, so counts and shares are approximate.", "A shell's centre is the mean energy of the middle 80% of its filled states, over all its element's atoms, and its marks are the means around their 10% and 90% points. Its count includes its share of the bonds, so a formally empty shell has one too.", "In our tests against measurement (in arXiv:1505.05245 and arXiv:2007.11150), r²SCAN put the d states of Zn and Cd 1.6 to 3.2 eV too high.", "Energies are from the Fermi level, and states are counted down to −12 eV, or −17 for Zn 3d and Al 3p. A shell may have gaps between its marks, so its centre is a mean and needn't be a level. Weight in a distant band can pull a mark far out, and the centre too.", "Densities of states are of both spins, and are converged to about 5%, except beside narrow peaks and in dips. Those at the Fermi level are averaged over about 0.1 eV, so beside a steep edge they take in its tail."], "caution": "Some of these results are doubtful; see the notes after them.", "values": {"filled_shells": {"Ag 4d": {"electrons_per_atom": 9.8, "centre_eV": -5.52, "lower_mark_eV": -6.8, "upper_mark_eV": -4.2}, "Zn 3d": {"electrons_per_atom": 10.0, "centre_eV": -7.86, "lower_mark_eV": -8.0, "upper_mark_eV": -7.0}, "Al 3p": {"electrons_per_atom": 2.6, "centre_eV": -3.77, "lower_mark_eV": -7.3, "upper_mark_eV": -0.7}}, "states_at_the_fermi_level_per_eV_per_atom": 0.22, "mean_states_per_eV_per_atom_in_ranges_from_the_fermi_level": {"−1.5 to 0 eV": 0.24, "−0.3 to 0 eV": 0.24, "0 to 0.3 eV": 0.24, "0 to 1.5 eV": 0.27}, "shares_at_the_fermi_level_percent": {"Al 3p": 33, "Ag 4d": 11, "the rest": 56}, "states_at_the_fermi_level_per_eV_per_atom_of_its_element": {"Ag 4d": 0.037, "Zn 3d": 0.004, "Al 3p": 0.33}}, "structure": {"cell": {"a": 12.98, "b": 9.444, "c": 4.862, "beta": 96.49}, "sites": [["Ag", "8f", 0.0558, 0.1276, 0.0185], ["Ag", "8f", 0.1098, 0.373, 0.3206], ["Ag", "8f", 0.2237, 0.3756, 0.8579], ["Zn", "4e", 0, 0.6205, 0.25], ["Al", "8f", 0.1671, 0.1247, 0.5827]], "relaxed_in": "r²SCAN", "starting_structure": "a calculated one from the Alexandria database"}, "ground_state": {"method": "r²SCAN", "program": "our DFT code", "energy_above_hull_meV_per_atom": 55, "magnetic_order": "none"}, "notes_on_the_results": {"notes": ["Within 1.5 eV of the Fermi level the density of states, per eV and atom and averaged over about 0.1 eV, is highest (0.32) at the upper end of that range. Within 1.5 eV of the Fermi level it is lowest (0.21) at −1.20 eV.", "The rest of the states lies in shells that aren't named, such as most elements' outer s, or in no orbital, as between the atoms. At the Fermi level it is so large that the named shells are a poor description. Most metals' empty p shells aren't projected on, so their neighbours' counts and shares take in part of that weight."]}, "run_times": {"this_property": ["Our DFT code, r²SCAN single point with density of states (18 atoms, 200 k-points, 1,134-point k-mesh for the density of states): 2.5 min on 16 vCPUs (Intel Xeon)."]}}